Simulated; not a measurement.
{"step": "MoOCl3* → MoCl3* + O*", "face": "tetragonal MoSi₂(112)", "about": "Part of a network of reactions for the thermal atomic layer deposition of MoSi2 on itself. The slab was cut from the crystal at rev-vdW-DF2's lattice (a = 3.215, c = 7.867 Å), and is 8.3 Å thick, with its lowest 57% of atoms held and Si outermost. In rev-vdW-DF2 it had the lowest surface energy of 19 endings of 9 low-index faces that aren't polar, each in its smallest cell, at chemical potentials midway between those of the film's equilibria with its two neighbouring solids. In rev-vdW-DF2's tests of this slab with Cl, CO and an adatom, a finer k-mesh than the energies' moved an energy of adsorption by up to 0.02 eV (1.8%), a wider cell (where the site was the same) by 0.03 eV (2.3%), and more held layers by 0.09 eV (7.4%), where the percentages are of those energies' mean size. Its outer atoms shift off their symmetric places, in patterns that lie within 0.02 eV a cell of one another. The film is taken to be this form of the crystal, though it may grow in another, or be amorphous.", "method": "Plane-wave PAW DFT in our DFT code. rev-vdW-DF2 made the structures and vibrations, from starts that learned potentials proposed, and r²SCAN+rVV10, optB88-vdW and RPBE are single points on those structures. optB88-vdW is close kin to rev-vdW-DF2, so their agreement shows little, and RPBE has no dispersion, so it binds large fragments too weakly. A star marks what is adsorbed. Each fragment is alone in its cell on a clean face, where a film that grows is crowded and rough. Energies are electronic, with no zero-point energy unless they say so. The slab is Mo24Si60, with its lowest 48 atoms held, in a cell of 1.24 nm² by 25 Å, with a dipole correction. Its k-mesh is 2×2 shifted for structures and 3×3 for energies, which are extrapolated from a Gaussian smearing of 0.2 eV. Each energy had a search for lower electronic states. rev-vdW-DF2's also tested for a magnet, and the other methods have spin only where it found one. Wavenumbers are with the slab held still, so by the reduced mass the stretch of a bond to one of its atoms is too low, by up to about half where that atom is much the lighter. Reactants and products are each at their lowest found, and apart, from runs that aren't among those timed here. For a metal complex that any cycle doses, a whole silane, H2, O2, O3 and N2O, that is only among the forms in which it lands from the gas. Free molecules and solids were relaxed in rev-vdW-DF2 too, in cells and meshes of their own, and each method has one cutoff for them and the slab. Atoms count as bonded within 1.22 times the sum of their covalent radii plus 0.1 Å, and hollows of different stacking aren't told apart.", "search": "The learned potential PET-MAD began 18 scans and 40 guesses with the bonds half made, and refined the lowest, which it also tried at 24 other places. Another learned potential climbed from 32 copies of the lowest tops. DFT tried 2 of the lowest paths, and a lower one may exist. Moves between sites and conformers are taken to be faster than the step. One calculator jumped between all these structures, which is the likely cause of any warning on its trajectory's energy.", "known_errors": ["Against 15 barriers of small molecules on Ru, Rh, Ir and NiAl, derived from measurements (three are those of functionals that match molecular beams, one of them RPBE), the mean absolute error was 0.41 eV (46% of the mean size) in rev-vdW-DF2, 0.50 (55%) in r²SCAN+rVV10, 0.35 (39%) in optB88-vdW and 0.16 (18%) in RPBE. On average rev-vdW-DF2 put the 7 from the gas 0.56 eV (77%) too low, the 5 splittings on the surface 0.29 eV (31%) too low and the 3 recombinations 0.28 eV (22%) too high. In rev-vdW-DF2, 29 differences between them of over 0.2 eV (0.87 on average) were 58% off, and 86% had the right sign. So rev-vdW-DF2 missed our pass mark (0.2 eV and 25%, with differences under 50% off and 85% right in sign). RPBE met it. Trends between faces are barely tested. No measured case had a halogen, a precursor or a large ligand, or was on Mo or a silicide.", "In all 26 whole reactions that were checked against tabulated enthalpies (of metal halides, carbonyls and RuO₄), all four methods put the way from the gaseous precursor to the film too far uphill, by a mean 1.6 to 1.9 eV a molecule (47% to 57% of the mean size). Their spread doesn't show this error, and how it's shared among the steps is unknown.", "A random 162 steps were searched again on PET-MAD alone, about three times as hard and from another seed. In rev-vdW-DF2 its top was over 0.1 eV lower (about 14% of a typical barrier) in 24, and that much higher in 11. Only 10 of the lower ones were converged saddles that lead to the products, and those were at most 0.5 eV lower.", "As a test of the program alone, VASP made r²SCAN+rVV10 single points on the same structures for 1099 steps of smaller fragments without spin. Its barriers differed from our DFT code's by a mean 0.004 eV (0.6% of their mean size), and by at most 0.03."], "outcome": "The top is a saddle that was converged on DFT's forces, with a negative curvature along its mode. DFT relaxations from its two sides gave the structures before and after it. Those could stop at 0.05 eV/Å, so either may be a shelf and no true minimum.", "top_above_the_reactants_eV": {"rev-vdW-DF2": 0.5, "r²SCAN+rVV10": 0.7, "optB88-vdW": 0.36, "RPBE": 0.45, "range": "0.34 eV, 68% of their mean size (0.34 eV without RPBE)"}, "top_above_the_free_molecule_eV": {"rev-vdW-DF2": -2.64, "r²SCAN+rVV10": -2.67, "optB88-vdW": -2.72, "RPBE": -0.97, "range": "1.75 eV, 78% of their mean size (0.08 eV without RPBE)", "signs": "agree"}, "reaction_energy_eV": {"rev-vdW-DF2": -1.11, "r²SCAN+rVV10": -1.16, "optB88-vdW": -1.1, "RPBE": -1.28, "range": "0.18 eV, 15% of their mean size (0.06 eV without RPBE)", "signs": "agree"}, "rates": {"about": "By transition-state theory, at kT/h over the highest in free energy of the top and the two sides, with no tunnelling, diffusion or count of equivalent paths. Where two fragments meet, a constant is per site, and is to be multiplied by both coverages. The adsorbate's atoms vibrate harmonically on a rigid slab, with imaginary modes and those under 50 cm⁻¹ raised to that, which understates the entropy of what is loosely bound.", "°C": [200, 300, 400], "forward": {"rev-vdW-DF2_zero_point_change_to_the_top_eV": -0.01, "rev-vdW-DF2_prefactor_over_the_top_at_300_°C_per_s": "4.9e+12", "log10_rate_constant_per_s": {"rev-vdW-DF2": [7.4, 8.4, 9.0], "r²SCAN+rVV10": [5.3, 6.6, 7.6], "optB88-vdW": [9.0, 9.6, 10.1], "RPBE": [8.0, 8.8, 9.4], "range": [3.7, 3.0, 2.5], "range_without_RPBE": [3.7, 3.0, 2.5]}}, "backward": {"rev-vdW-DF2_zero_point_change_to_the_top_eV": -0.01, "rev-vdW-DF2_prefactor_over_the_top_at_300_°C_per_s": "5.7e+12", "log10_rate_constant_per_s": {"rev-vdW-DF2": [-4.4, -1.4, 0.7], "r²SCAN+rVV10": [-7.0, -3.5, -1.1], "optB88-vdW": [-2.7, 0.0, 1.9], "RPBE": [-5.7, -2.4, -0.2], "range": [4.3, 3.5, 3.0], "range_without_RPBE": [4.3, 3.5, 3.0]}}, "from_the_gas": {"about": "Of an ideal gas that is trapped at every collision, and then either leaves or takes this step, on 15 sites a nm².", "collisions_per_site_and_s_at_10_Pa": [5500.0, 5000.0, 4600.0], "log10_chance_per_collision": {"rev-vdW-DF2": [0.0, 0.0, 0.0], "r²SCAN+rVV10": [0.0, 0.0, 0.0], "optB88-vdW": [0.0, 0.0, 0.0], "RPBE": [0.0, 0.0, -0.2], "range": [0.0, 0.0, 0.2], "range_without_RPBE": [0.0, 0.0, 0.0]}}}, "in_rev-vdW-DF2": {"apart": {"MoOCl3*": "Mo to 2 Mo and 5 Si; Cl to 1 Si (×2); O to 1 Mo and 1 Si", "MoCl3*": "Mo to 2 Mo and 5 Si; Cl to 1 Si (×3)", "O*": "O to 1 Mo and 2 Si"}, "along_the_path": {"before": {"eV_against_the_top_on_the_structures_mesh": -0.28, "parting_Mo1–O5_Å": 2.32, "bonded": "Mo to 1 Mo and 4 Si; Cl to 1 Si (×2); O to 2 Si"}, "top": {"eV_against_the_top_on_the_structures_mesh": 0.0, "parting_Mo1–O5_Å": 2.49, "bonded": "Mo to 1 Mo and 4 Si; Cl to 1 Si; O to 2 Si"}, "after": {"eV_against_the_top_on_the_structures_mesh": -0.25, "parting_Mo1–O5_Å": 3.37, "bonded": "Mo to 1 Mo and 3 Si; Cl to 1 Si; O to 2 Si"}}, "at_the_top": {"bonds_to_the_slab_Å": {"Mo1–Mo(s)": [2.48], "Mo1–Si(s)": [2.6, 2.71, 2.8, 3.02], "Cl2–Si(s)": [2.22], "O5–Si(s)": [1.71, 1.74]}, "own_bonds_Å": {"Mo1–Cl2": 2.64, "Mo1–Cl3": 2.35, "Mo1–Cl4": 2.34, "Mo1–O5": 2.49}, "bader_charge_e": -2.22, "bader_charges_e": {"Mo1": 1.04, "Cl2": -0.64, "Cl3": -0.52, "Cl4": -0.53, "O5": -1.57}, "work_function_eV": {"clean": 4.58, "with_it": 5.32}, "d_band_centre_of_the_bonded_atoms_when_clean_eV": -0.28, "largest_move_of_a_slab_atom_Å": 0.54, "wavenumbers_cm-1": "43 52 70 96 103 110 123 129 200 233 277 326 331 489 602", "structure_Å": "Mo1 0.00 0.00 1.26; Cl2 1.31 1.92 2.51; Cl3 0.65 -1.78 2.66; Cl4 -2.05 0.51 2.28; O5 2.46 -0.10 0.85; Mo(s) -0.11 -0.26 -1.20; Si(s) -0.92 2.08 -0.36; Si(s) 2.19 -1.25 -0.39; Si(s) -1.43 -1.97 0.09; Si(s) 1.95 1.51 0.43"}}, "doubts": ["Some of these results are doubtful; see the notes after them."], "notes_on_the_results": {"doubts": ["On a rigid slab the saddle has no imaginary mode, so its lowest one is left out of the rates.", "On PET-MAD the molecule broke as it landed in 13 of 112 tries, so it probably also has a faster way to split than this one."]}, "run_times": ["a search for a fragment's poses with the learned potential PET-MAD (89 atoms): 1,232 s on 16 vCPUs (AMD EPYC).", "a search for a step's saddles with the learned potential PET-MAD (89 atoms): 1,465 s on 16 vCPUs (AMD EPYC).", "rev-vdW-DF2 search for a saddle and its ends in our DFT code, with the learned potential PET-MAD choosing the steps, 2 runs (89 atoms): 736 to 1,042 s each on 16 vCPUs (AMD EPYC).", "rev-vdW-DF2 relaxation of a slab in our DFT code (84 atoms): 23 s on 16 vCPUs (AMD EPYC).", "rev-vdW-DF2 single point on a slab in our DFT code, with a search for lower electronic states, 3 runs (84 to 89 atoms): 16 to 261 s each on 16 vCPUs (AMD EPYC).", "r²SCAN+rVV10 single point on a slab in our DFT code, with a search for lower electronic states, 2 runs (84 to 89 atoms): 92 to 188 s each on 16 vCPUs (AMD EPYC).", "optB88-vdW single point on a slab in our DFT code, with a search for lower electronic states, 2 runs (84 to 89 atoms): 29 to 43 s each on 16 vCPUs (AMD EPYC).", "RPBE single point on a slab in our DFT code, with a search for lower electronic states, 2 runs (84 to 89 atoms): 41 to 46 s each on 16 vCPUs (AMD EPYC).", "searches for saddles and their ends with a learned potential, and not DFT (89 atoms): 22 s on one shared H100.", "rev-vdW-DF2 force constants of an adsorbate by finite differences in our DFT code (89 atoms): 941 s on 16 vCPUs (AMD EPYC)."]}